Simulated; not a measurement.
{"formula": "Na2AlSi3O8(OH)", "space_group": "P-1", "property": "Bader charges", "method": {"name": "r²SCAN, with Bader's analysis of the density", "program": "our DFT code", "known_error": "In our tests on over 100 crystals, our DFT code's and VASP's mean charges of an element differed by 0.01 e in the median, and by about 0.3 e at most, in perchlorates, where our DFT code's match a calculation with all the electrons."}, "notes": ["Sites are numbered by element in the order of the structure's list, and are given only where an element's atoms differ by 0.05 e or more.", "A Bader charge is not an oxidation state: in a salt it's usually smaller, and in an alloy it also counts how the atoms share the space.", "Our own script averages the atoms' charges, and gives any maximum of the density on a bond between two like atoms of a non-metal or metalloid to those atoms.", "The remaining notes are on the crystal's structure and ground state.", "The gap in r²SCAN is typically 20 to 30% too narrow, by our tests."], "structure": {"cell": {"a": 7.184, "b": 7.265, "c": 8.646, "alpha": 80.21, "beta": 79.17, "gamma": 64.34}, "sites": [["Na", "2i", 0.1151, 0.215, 0.0545], ["Na", "2i", 0.2615, 0.4132, 0.4429], ["Al", "2i", 0.4545, 0.8038, 0.8528], ["H", "2i", 0.0866, 0.4337, 0.7498], ["Si", "2i", 0.0823, 0.0941, 0.6939], ["Si", "2i", 0.3068, 0.9453, 0.3636], ["Si", "2i", 0.3934, 0.4021, 0.813], ["O", "2i", 0.0266, 0.331, 0.6472], ["O", "2i", 0.126, 0.9558, 0.269], ["O", "2i", 0.1397, 0.4997, 0.8195], ["O", "2i", 0.2018, 0.9977, 0.8502], ["O", "2i", 0.2309, 0.9543, 0.5504], ["O", "2i", 0.3649, 0.1334, 0.2869], ["O", "2i", 0.4567, 0.2371, 0.9653], ["O", "2i", 0.4771, 0.5764, 0.7958], ["O", "2i", 0.4942, 0.278, 0.6524]], "relaxed_in": "r²SCAN", "starting_structure": "a measured one from the Crystallography Open Database"}, "values": {"mean_charges_e": {"Na": 0.9, "Al": 2.59, "H": 0.66, "Si": 3.34, "O": -1.67}, "charges_of_unlike_sites_e": {"O1": -1.61, "O2": -1.7, "O3": -1.56, "O4": -1.7, "O5": -1.7, "O6": -1.7, "O7": -1.7, "O8": -1.7, "O9": -1.7}, "mean_basin_volumes_Å3": {"Na": 9.1, "Al": 3.5, "H": 1.3, "Si": 2.8, "O": 18.2}}, "ground_state": {"method": "r²SCAN", "program": "our DFT code", "energy_above_hull_meV_per_atom": 0, "magnetic_order": "none"}, "run_times": {"this_property": ["Our DFT code, r²SCAN single point with Bader charges (32 atoms, 120 k-points): 19 s on 16 vCPUs (AMD EPYC)."]}}